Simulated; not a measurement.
{"formula": "Ca2BiMnO6", "space_group": "Cmc2_1", "property": "effective masses", "method": {"name": "r²SCAN+U without spin–orbit coupling or phonons, as the bare bands' conductivity masses, averaged over each edge's carriers at 300 K", "program": "The DFT code and BoltzTraP2 26.3.1"}, "notes": ["A carrier's mass is the harmonic mean over directions.", "The distance to the next band is the least at one k-point, among the states within 0.1 eV of the edge.", "A density-of-states mass is that of one band with both spins which would hold as many carriers.", "The moments are held in their order, which a real crystal may have lost at 300 K. Another order, even of nearly the same energy, can halve or double a heavy mass.", "These masses can depend strongly on the U, and with the same U two codes differed by a quarter in one of our tests. Real carriers in such a crystal may hop as small polarons, which are left out.", "Coordinates of k are in the reciprocal axes of the conventional cell.", "The remaining notes are on the crystal's structure and ground state.", "In our tests on oxides, the gap in r²SCAN with a U missed measured ones by 0.5 eV on average, and was about as often too wide as too narrow.", "r²SCAN+U can choose the wrong magnetic order, or give one to a crystal that really has none."], "caution": "Some of these results are doubtful; see the notes after them.", "structure": {"cell": {"a": 8.851, "b": 11.848, "c": 5.533}, "sites": [["Ca", "8b", 0.196, 0.1057, 0], ["Bi", "4a", 0, 0.4088, 0.0123], ["Mn", "4a", 0, 0.1835, 0.4508], ["O", "4a", 0, 0.0531, 0.319], ["O", "4a", 0, 0.183, 0.7558], ["O", "8b", 0.1523, 0.4967, 0.7515], ["O", "8b", 0.1551, 0.2453, 0.3307]], "relaxed_in": "r²SCAN+U (U = 1.7 eV on Mn)", "starting_structure": "a calculated one from the Open Quantum Materials Database"}, "values": {"electron_mass_mₑ": 13, "electron_masses_by_direction_mₑ": {"along a": 9.1, "along c": 11, "along b": 28}, "electron_density_of_states_mass_mₑ": 5.2, "effective_density_of_conduction_states_at_300_K_per_cm3": 3e+20, "conduction_bottom_at": "Γ", "distance_to_the_next_conduction_band_of_its_spin_eV": 0.0, "distance_to_the_conduction_bottom_of_the_other_spin_eV": 0.9, "hole_mass_mₑ": 3.5, "hole_masses_by_direction_mₑ": {"along c": 1.8, "along b": 4.9, "along a": 12}, "hole_density_of_states_mass_mₑ": 4.6, "effective_density_of_valence_states_at_300_K_per_cm3": 2.4e+20, "valence_top_at": "near k = (0.01, 0.96, 0.41)", "distance_to_the_next_valence_band_of_its_spin_eV": 0.0, "distance_to_the_valence_top_of_the_other_spin_eV": 0.34}, "ground_state": {"method": "r²SCAN+U", "program": "dft", "energy_above_hull_meV_per_atom": 44, "magnetic_order": "ferromagnetic"}, "notes_on_the_results": {"notes": ["The interpolation failed our checks on a uniform k-mesh of 192 points, so these masses are from one of 480, with any finer points near the band edges."], "on_the_method": {"known_error": "We have no test on magnets or on bands as narrow as its electrons' and holes', whose masses depend strongly on the functional and the U, and whose real carriers often hop as small polarons."}}, "run_times": {"this_property": ["r²SCAN+U single point with band energies, 16 runs (20 atoms, 256 k-points, spin-polarised): from 37 s (bands at 1 k-point) to 2.5 min (bands at 365 k-points) on 16 vCPUs (AMD EPYC), summing to 26 min.", "BoltzTraP2, band interpolation and Boltzmann transport (20 atoms, 10 bands, 420 irreducible k-points): 7 s on 4 vCPUs (AMD EPYC).", "BoltzTraP2, band interpolation and Boltzmann transport (20 atoms, 10 bands, 2,046 irreducible k-points): 98 s on 32 vCPUs (Intel Xeon).", "Together these used 7.8 vCPU-hours."]}}